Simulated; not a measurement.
{"formula": "Ca2Ga3Ge", "space_group": "Cm", "property": "orbital make-up of the electronic states", "method": {"name": "r²SCAN, with Löwdin's projections of the states", "program": "our DFT code", "known_error": "In our tests on 61 crystals, our DFT code and VASP agreed within 0.05 eV on a centre and 1 point on a share nine times in ten, but another choice of orbitals often changes a share by 10 to 60% of itself, and typically moves a centre by 0.1 eV, or by 0.3 for an early metal's d and 0.7 for a metal's p."}, "notes": ["Our DFT code projects the states on free atoms' orbitals, made orthogonal by Löwdin's method, and our own script averages over energy, so counts and shares are approximate.", "A shell's centre is the mean energy of the middle 80% of its filled states, over all its element's atoms, and its marks are the means around their 10% and 90% points. Its count includes its share of the bonds, so a formally empty shell has one too.", "Energies are from the Fermi level, and states are counted down to −17 eV. A shell may have gaps between its marks, so its centre is a mean and needn't be a level. Weight in a distant band can pull a mark far out, and the centre too.", "Densities of states are of both spins, and are converged to about 5%, except beside narrow peaks and in dips. Those at the Fermi level are averaged over about 0.1 eV, so beside a steep edge they take in its tail.", "The rest of the states lies in shells that aren't named, such as most elements' outer s, or in no orbital, as between the atoms. Most metals' empty p shells aren't projected on, so their neighbours' counts and shares take in part of that weight.", "The empty d shell of Ca is projected on for the shares, and not for the counts.", "The d shell of Ca is wide enough to take in part of the neighbours' states, so its weight at the Fermi level can be too high."], "values": {"filled_shells": {"Ga 4s": {"electrons_per_atom": 1.2, "centre_eV": -6.52, "lower_mark_eV": -9.7, "upper_mark_eV": -2.1}, "Ga 4p": {"electrons_per_atom": 2.4, "centre_eV": -3.14, "lower_mark_eV": -8.0, "upper_mark_eV": -0.7}, "Ge 4s": {"electrons_per_atom": 1.5, "centre_eV": -8.61, "lower_mark_eV": -10.5, "upper_mark_eV": -3.2}, "Ge 4p": {"electrons_per_atom": 3.2, "centre_eV": -3.03, "lower_mark_eV": -6.7, "upper_mark_eV": -0.9}}, "states_at_the_fermi_level_per_eV_per_atom": 0.34, "mean_states_per_eV_per_atom_in_ranges_from_the_fermi_level": {"−1.5 to 0 eV": 0.36, "−0.3 to 0 eV": 0.34, "0 to 0.3 eV": 0.34, "0 to 1.5 eV": 0.42}, "shares_at_the_fermi_level_percent": {"Ga 4p": 35, "Ca 3d": 33, "Ge 4p": 12, "Ga 4s": 10, "Ge 4s": 3, "the rest": 7}, "states_at_the_fermi_level_per_eV_per_atom_of_its_element": {"Ca 3d": 0.34, "Ga 4s": 0.065, "Ga 4p": 0.24, "Ge 4s": 0.065, "Ge 4p": 0.25}}, "structure": {"cell": {"a": 10.724, "b": 4.333, "c": 7.11, "beta": 129.65}, "sites": [["Ca", "2a", 0, 0, 0], ["Ca", "2a", 0.1207, 0, 0.6257], ["Ga", "2a", 0.3924, 0, 0.5906], ["Ga", "2a", 0.4053, 0, 0.2321], ["Ga", "2a", 0.7225, 0, 0.3999], ["Ge", "2a", 0.7197, 0, 0.02]], "relaxed_in": "r²SCAN", "starting_structure": "a calculated one from the Alexandria database"}, "ground_state": {"method": "r²SCAN", "program": "our DFT code", "energy_above_hull_meV_per_atom": 76, "magnetic_order": "none"}, "notes_on_the_results": {"notes": ["Within 1.5 eV of the Fermi level the density of states, per eV and atom and averaged over about 0.1 eV, is highest (0.53) at the upper end of that range. Within 1.5 eV of the Fermi level it is lowest (0.32) at −1.05 eV.", "The remaining notes are on the crystal's structure and ground state.", "Another structure of this formula, one from Alexandria in space group Pmm2, lies 73 meV per atom below the crystal."]}, "run_times": {"this_property": ["Our DFT code, r²SCAN single point with density of states, 2 runs (6 atoms, 9×9×9 k-mesh, 17×17×17 k-mesh for the density of states): 45 s to 1.9 min each on 16 vCPUs.", "Of these, the runs added for the analysis of the shells (methods run: r²SCAN) used 30 vCPU-minutes.", "Of these, the runs added for the analysis of the Fermi level (methods run: r²SCAN) used 12 vCPU-minutes.", "A calculation may also rest on runs that weren't added for it."]}}